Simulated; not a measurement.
{"formula": "Sr2InF7", "space_group": "P2_1/c", "property": "electronic permittivity and Born charges", "method": {"name": "HSE06 perturbation theory, with the ions held, on the structure from r²SCAN", "program": "dft", "known_error": "In our tests of HSE06 on 19 crystals without moments, the electronic permittivity was typically 2% from the measured one, and at worst 35% too low."}, "notes": ["The indices and the reflectance, at normal incidence, hold well below the gap and above the vibrations, and the polarisability is by Clausius and Mossotti's relation. A single permittivity is a mean over directions, and the single index and the reflectance follow from the mean electronic permittivity. The principal indices are listed lowest first, and the birefringence is their spread.", "Tensors have x along a and y in the plane of a and b, and a Born tensor is that of the atom at its site's listed position, with a row for each direction of the field. An element's sites are numbered in the structure's order.", "The structure's stability wasn't tested in HSE06.", "The remaining notes are on the crystal's structure and ground state.", "The gap of a halide in r²SCAN is typically 25 to 35% too narrow, by our tests."], "structure": {"cell": {"a": 5.46, "b": 12.288, "c": 8.302, "beta": 90.65}, "sites": [["Sr", "4e", 0.2366, 0.0622, 0.3244], ["Sr", "4e", 0.2359, 0.7211, 0.4457], ["In", "4e", 0.2795, 0.1251, 0.7874], ["F", "4e", 0.0126, 0.2448, 0.3065], ["F", "4e", 0.0139, 0.1043, 0.5899], ["F", "4e", 0.2003, 0.5419, 0.2879], ["F", "4e", 0.2079, 0.1414, 0.0348], ["F", "4e", 0.368, 0.5729, 0.6256], ["F", "4e", 0.4941, 0.1042, 0.5745], ["F", "4e", 0.4947, 0.229, 0.2981]], "relaxed_in": "r²SCAN", "starting_structure": "a measured one from the Crystallography Open Database"}, "values": {"electronic_permittivity": 2.26, "refractive_index": 1.5, "principal_refractive_indices": [1.498, 1.506, 1.507], "birefringence": 0.008, "reflectance_below_the_gap": 0.04, "electronic_polarisability_Å3_per_formula_unit": 9.84, "electronic_permittivity_tensor": [[2.25, 0, 0.01], [0, 2.27, 0], [0.01, 0, 2.27]], "born_charges_e": [{"site": "Sr1", "mean": 2.48, "tensor": [[2.34, -0.02, -0.01], [0.02, 2.62, 0.07], [0.03, 0.01, 2.49]]}, {"site": "Sr2", "mean": 2.48, "tensor": [[2.49, -0.04, 0.04], [0, 2.4, -0.1], [0.01, -0.14, 2.56]]}, {"site": "In", "mean": 3.19, "tensor": [[3.22, -0.05, 0.06], [-0.05, 3.18, 0.11], [0.05, 0.06, 3.17]]}, {"site": "F1", "mean": -1.19, "tensor": [[-1.2, -0.13, 0.01], [-0.13, -1.22, -0.03], [0.01, -0.04, -1.15]]}, {"site": "F2", "mean": -1.18, "tensor": [[-1.17, -0.02, -0.12], [0, -1.12, 0], [-0.11, 0, -1.23]]}, {"site": "F3", "mean": -1.16, "tensor": [[-1.09, 0.15, -0.09], [0.13, -1.52, -0.11], [-0.08, -0.15, -0.86]]}, {"site": "F4", "mean": -1.15, "tensor": [[-1.06, 0.08, 0.12], [0.08, -0.86, 0.03], [0.11, 0.02, -1.53]]}, {"site": "F5", "mean": -1.15, "tensor": [[-1.25, -0.11, -0.13], [-0.13, -1.13, 0.24], [-0.13, 0.23, -1.08]]}, {"site": "F6", "mean": -1.16, "tensor": [[-1.12, -0.01, 0.07], [-0.02, -1.06, -0.03], [0.07, -0.03, -1.3]]}, {"site": "F7", "mean": -1.18, "tensor": [[-1.15, 0.06, 0.05], [0.07, -1.3, -0.02], [0.04, -0.01, -1.08]]}]}, "ground_state": {"method": "r²SCAN", "program": "dft", "energy_above_hull_meV_per_atom": 0, "magnetic_order": "none"}, "run_times": {"this_property": ["HSE06 single point (40 atoms, 6 k-points): 25 s on 16 vCPUs (AMD EPYC).", "HSE06 DFPT permittivity and Born charges with their ground state (40 atoms, 6 k-points, further k-points of its own for the field's response): 3.1 min on 16 vCPUs (AMD EPYC).", "Together these used 57 vCPU-minutes."]}}